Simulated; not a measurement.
{"formula": "CuAlI2Br2", "space_group": "C2", "property": "electric field gradients and quadrupole couplings", "method": {"name": "r²SCAN+rVV10", "program": "dft", "known_error": "In our tests on 74 crystals, 83 quadrupole couplings of various elements lay typically 10% from the measured ones, and within 25% four times in five, though small ones can be far off."}, "notes": ["The gradients are for atoms at rest. Vzz is the tensor's principal value of largest size. A coupling is the size of eQVzz/h, for the isotope's tabulated quadrupole moment Q (Stone, IAEA, INDC(NDS)-0833, 2021).", "Spin–orbit coupling is left out, which can move the gradients at and beside I. In our tests it moved some heavy elements' by next to nothing, and Bi's in Bi₂Se₃ by over half.", "The remaining notes are on the crystal's structure and ground state.", "r²SCAN binds monovalent Cu in halides too weakly against divalent Cu and the metal, by 0.3 to 0.5 eV for each Cu atom in our tests against measurement. So it makes the real CuCl, CuBr and CuI unstable, and halides with less Cu too stable.", "r²SCAN+rVV10 puts Cu's and Ag's filled d levels too high, so such a compound's gap is typically 1 to 2 eV too narrow, and can close."], "values": {"sites": {"Cu": {"Vzz_1e21_V_per_m2": 1.0, "asymmetry": 0.59, "Vzz_axis": "at 34° to its shortest bond (to Br)", "isotope": "63Cu", "quadrupole_coupling_size_MHz": 5.32, "highest_NQR_line_MHz": 2.81}, "Al": {"Vzz_1e21_V_per_m2": -0.25, "asymmetry": 0.78, "isotope": "27Al", "quadrupole_coupling_size_MHz": 0.897, "highest_NQR_line_MHz": 0.246}, "I": {"Vzz_1e21_V_per_m2": 40.2, "asymmetry": 0.78, "isotope": "127I", "quadrupole_coupling_size_MHz": 668, "highest_NQR_line_MHz": 183}, "Br": {"Vzz_1e21_V_per_m2": 26.2, "asymmetry": 0.72, "isotope": "79Br", "quadrupole_coupling_size_MHz": 196, "highest_NQR_line_MHz": 106}}}, "structure": {"cell": {"a": 8.451, "b": 10.885, "c": 5.879, "beta": 134.63}, "sites": [["Cu", "2a", 0, 0, 0], ["Al", "2b", 0, 0.2431, 0.5], ["I", "4c", 0.2438, 0.3752, 1.0025], ["Br", "4c", 0.2278, 0.1256, 0.4949]], "relaxed_in": "r²SCAN+rVV10", "starting_structure": "a calculated one from the Open Quantum Materials Database"}, "ground_state": {"method": "r²SCAN+rVV10", "program": "dft", "energy_above_hull_meV_per_atom": 26, "magnetic_order": "none"}, "notes_on_the_results": {"notes": ["By Löwdin's projections, Cu's d orbitals hold 9.91 electrons, and dxy + dx²−y² − (dxz + dyz)/2 − dz² is 0.00, with z along the axis of Vzz. These counts move charge from anions to cations, so they compare only between sites with like neighbours, and to about 0.03 electron. A positive imbalance makes Vzz more positive, but uneven p orbitals, which aren't counted, often outweigh it."]}, "run_times": {"this_property": ["r²SCAN+rVV10 single point with electric field gradients (6 atoms, 200 k-points): 42 s on 4 vCPUs (Intel Xeon).", "r²SCAN+rVV10 single point (6 atoms, 200 k-points): 48 s on 4 vCPUs (Intel Xeon).", "Together these used 6.0 vCPU-minutes."]}}